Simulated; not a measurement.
{"material": "amorphous Al₀.₆Si₀.₄O₀.₆₈N₀.₆₈ on Si", "family": "amorphous insulators on silicon, germanium and other cubic channels", "design": {"channel": "Si", "host": "Al", "guest": "Si", "share": 0.4, "nitrogen": 0.5}, "what": "one periodic stack of amorphous Al₀.₆Si₀.₄O₀.₆₈N₀.₆₈ and Si(001), with two interfaces", "formula": "Al37N49O48Si113", "method": "A stack is periodic, with two abrupt interfaces on Si(001), and has no native oxide, interlayer, hydrogen or fixed charge. The insulator has just enough extra anions to take the electrons of the faces' cut bonds. The insulator was melted and quenched between the faces by the learned potential PET-MAD, with every mass set to 25 u, under restraints that keep the channel whole, its back bonds free of anions, the anions apart and the film unpolarised. Then r²SCAN relaxed it for up to about eight steps at one k-point, with the channel's inner planes held, and lined up the two sides by the potentials at their atoms. The insulator's edges are medians over 6 cells of the glass alone, which PET-MAD quenched and r²SCAN relaxed. They are from PBE0 with 1/ε∞ of exact exchange, in one snapshot of PET-MAD's zero-point and 300 K vibrations. The channel's edges are HSE06's at r²SCAN's lattice, with the valence edge raised as spin–orbit coupling raises r²SCAN's. The code is our DFT code, but for the channel's lattice and spin–orbit shift and the glass's ε∞, which are VASP's.", "check_against_measurements": {"summary": "This method failed its check, against internal photoemission from one group on 12 channels and photoemission from seven groups on silicon. Between channels, a change in the insulator's conduction edge over the channel's valence edge was 0.68 eV off (root mean square), where 0.5 was allowed and predicting no change gives 0.70. A change of insulator was 0.69 eV off for electrons, against 0.64, and 0.87 for holes, against 0.92. Without silica, both were about twice as far off as predicting no change. Against internal photoemission, the conduction edges of insulators other than silica lay 0.5 eV too low on silicon, on average, and 0.5 eV too high on germanium. Barriers for holes were 0.7 eV too high on average, and Al₂O₃'s and HfO₂'s on silicon 0.9 to 2.3 eV too high. Nine of the alloy channels weren't compared, SiGe among them. The channel's gap, which the barrier for electrons subtracts, is unchecked, as are the density, the permittivity and the bonds.", "properties": {}}, "caveats": ["The potential feels no long-range field, and it sets where the ions near the interface end up, and so the interface's dipole. Melting eight pairs again in r²SCAN moved their mean barriers by up to 0.7 eV, and the standard errors leave that out.", "A stack has a gap if r²SCAN gives it over 0.3 eV at its one k-point. The others are averaged in, and the mean is unsound if they are the majority.", "By our own rule, a cell is partly crystallised if its cations' strongest Bragg peak is over half a perfect crystal's. Glassy ones have 0.15 to 0.4 of it, and some lie between.", "The hybrid's gaps of these glasses can miss those of real films by about 2 eV either way. Silica's is 9.9 eV against a measured 8.9 (Afanas'ev and Stesmans, 2000)."], "why_null": "On silicon, melts by this potential put the conduction edges of Al₂O₃, AlN and ZrO₂ 0.9 to 1.7 eV below those from internal photoemission, so such melts' barriers are left null where the cations are mostly Al or mostly Zr.", "against_photoemission": "This very pair wasn't compared. In the check's Al₂O₃ on Si, the insulator's conduction edge over the channel's valence edge is 1.37 eV below the median of 4 series of measurements (whose values span 0.6 eV), and the barrier for holes is 1.87 eV above the median of 6 series of measurements (whose values span 1.0 eV). In the check's AlN on Si, the insulator's conduction edge over the channel's valence edge is 1.70 eV below one group's measured value, and the barrier for holes is 0.53 eV below what follows from that group's gap of the insulator. Nitrogen moves the valence edge, and this design may miss by another amount.", "this_stack": {"electron_barrier_ev": null, "hole_barrier_ev": null, "r2scan_gap_at_one_k_point_ev": 0.965}, "mean_of_all_stacks": {"electron_barrier_ev": null, "hole_barrier_ev": null, "percent_with_a_gap": 60.0}, "partly_crystallised": false, "strongest_bragg_peak_of_the_cations": 0.265, "mean_atom_of_the_channel_faces": {"bonds_to_insulator_anions": 2.0, "bonds_to_insulator_cations": 0.312, "bonds_along_the_face": 0.0, "share_with_under_four_bonds": 0.0}, "largest_force_left_ev_angstrom": 0.151, "quench_ps": 13.8, "structure_from_learned_potential": {"lattice_angstrom": [[10.88, 0.0, 0.0], [0.0, 10.88, 0.0], [0.0, 0.0, 32.411]], "sites_fractional": [["Si", 0.9778, 0.9691, 0.4158], ["Si", 0.2647, 0.2627, 0.4208], ["Si", 0.9554, 0.4966, 0.426], ["Si", 0.2809, 0.7783, 0.4204], ["Si", 0.4864, 0.9931, 0.4191], ["Si", 0.7727, 0.2664, 0.427], ["Si", 0.4589, 0.4813, 0.426], ["Si", 0.7566, 0.7751, 0.4186], ["Si", 0.1193, 0.3864, 0.3844], ["Si", 0.376, 0.1304, 0.3769], ["Si", 0.1276, 0.8679, 0.377], ["Si", 0.371, 0.6231, 0.3782], ["Si", 0.6194, 0.376, 0.3863], ["Si", 0.8721, 0.1256, 0.3793], ["Si", 0.6179, 0.879, 0.3763], ["Si", 0.8655, 0.6309, 0.3777], ["Si", 0.0015, 0.2534, 0.3386], ["Si", 0.2492, 0.0012, 0.3362], ["Si", 0.9997, 0.7461, 0.3356], ["Si", 0.2443, 0.4994, 0.3372], ["Si", 0.5043, 0.2549, 0.3375], ["Si", 0.7498, 0.0013, 0.336], ["Si", 0.4986, 0.7464, 0.3358], ["Si", 0.7421, 0.4973, 0.3383], ["Si", 0.125, 0.125, 0.2937], ["Si", 0.375, 0.375, 0.2937], ["Si", 0.125, 0.625, 0.2937], ["Si", 0.375, 0.875, 0.2937], ["Si", 0.625, 0.125, 0.2937], ["Si", 0.875, 0.375, 0.2937], ["Si", 0.625, 0.625, 0.2937], ["Si", 0.875, 0.875, 0.2937], ["Si", 0.0, 0.0, 0.2518], ["Si", 0.25, 0.25, 0.2518], ["Si", 0.0, 0.5, 0.2518], ["Si", 0.25, 0.75, 0.2518], ["Si", 0.5, 0.0, 0.2518], ["Si", 0.75, 0.25, 0.2518], ["Si", 0.5, 0.5, 0.2518], ["Si", 0.75, 0.75, 0.2518], ["Si", 0.125, 0.375, 0.2098], ["Si", 0.375, 0.125, 0.2098], ["Si", 0.125, 0.875, 0.2098], ["Si", 0.375, 0.625, 0.2098], ["Si", 0.625, 0.375, 0.2098], ["Si", 0.875, 0.125, 0.2098], ["Si", 0.625, 0.875, 0.2098], ["Si", 0.875, 0.625, 0.2098], ["Si", 0.0, 0.25, 0.1678], ["Si", 0.25, 0.0, 0.1678], ["Si", 0.0, 0.75, 0.1678], ["Si", 0.25, 0.5, 0.1678], ["Si", 0.5, 0.25, 0.1678], ["Si", 0.75, 0.0, 0.1678], ["Si", 0.5, 0.75, 0.1678], ["Si", 0.75, 0.5, 0.1678], ["Si", 0.125, 0.125, 0.1259], ["Si", 0.375, 0.375, 0.1259], ["Si", 0.125, 0.625, 0.1259], ["Si", 0.375, 0.875, 0.1259], ["Si", 0.625, 0.125, 0.1259], ["Si", 0.875, 0.375, 0.1259], ["Si", 0.625, 0.625, 0.1259], ["Si", 0.875, 0.875, 0.1259], ["Si", 0.994, 0.0072, 0.0842], ["Si", 0.2532, 0.2453, 0.0836], ["Si", 0.0009, 0.5051, 0.0823], ["Si", 0.2408, 0.752, 0.0845], ["Si", 0.5076, 0.9965, 0.085], ["Si", 0.7507, 0.2503, 0.0833], ["Si", 0.4962, 0.5039, 0.086], ["Si", 0.7578, 0.7443, 0.0809], ["Si", 0.1244, 0.3719, 0.0435], ["Si", 0.3998, 0.1331, 0.0435], ["Si", 0.1254, 0.8905, 0.0438], ["Si", 0.3562, 0.6129, 0.0452], ["Si", 0.6362, 0.396, 0.0463], ["Si", 0.8759, 0.1287, 0.0387], ["Si", 0.6243, 0.8688, 0.0415], ["Si", 0.8977, 0.6368, 0.0336], ["Si", 0.9763, 0.2868, 0.999], ["Si", 0.2845, 0.9908, 0.008], ["Si", 0.0148, 0.7946, 0.9895], ["Si", 0.2781, 0.4518, 0.9992], ["Si", 0.517, 0.2769, 0.0034], ["Si", 0.7738, 0.9726, 0.0002], ["Si", 0.4608, 0.757, 0.0084], ["Si", 0.7686, 0.4964, 0.9976], ["O", 0.1869, 0.0917, 0.7328], ["N", 0.2867, 0.6907, 0.6533], ["O", 0.3012, 0.4947, 0.5971], ["Al", 0.6639, 0.0977, 0.4948], ["N", 0.3054, 0.7203, 0.8286], ["O", 0.0842, 0.4213, 0.8885], ["N", 0.134, 0.6875, 0.5795], ["Al", 0.3455, 0.3823, 0.5442], ["O", 0.8715, 0.0657, 0.6009], ["Si", 0.646, 0.1207, 0.9303], ["O", 0.8847, 0.5856, 0.559], ["O", 0.2081, 0.1765, 0.4576], ["O", 0.712, 0.6908, 0.6193], ["Si", 0.956, 0.1145, 0.6378], ["Si", 0.2028, 0.8219, 0.8069], ["Al", 0.609, 0.1331, 0.7627], ["N", 0.3287, 0.8804, 0.9013], ["N", 0.6873, 0.5031, 0.9488], ["Al", 0.8106, 0.6957, 0.7549], ["O", 0.9257, 0.282, 0.5526], ["O", 0.5183, 0.085, 0.9058], ["Al", 0.3474, 0.0566, 0.9064], ["Si", 0.5708, 0.7246, 0.6391], ["Al", 0.8587, 0.7254, 0.8475], ["Si", 0.354, 0.8413, 0.6466], ["Si", 0.3181, 0.6049, 0.4877], ["N", 0.8554, 0.3723, 0.9822], ["Si", 0.61, 0.5627, 0.8597], ["Al", 0.4441, 0.9193, 0.7902], ["O", 0.337, 0.3367, 0.821], ["N", 0.9158, 0.7852, 0.5154], ["Si", 0.2547, 0.8627, 0.9459], ["N", 0.6142, 0.2332, 0.9642], ["N", 0.463, 0.5686, 0.4717], ["Al", 0.1204, 0.7892, 0.6258], ["O", 0.3621, 0.3676, 0.4395], ["N", 0.8397, 0.7984, 0.7116], ["Si", 0.9646, 0.2146, 0.8003], ["Si", 0.7992, 0.8261, 0.6159], ["Al", 0.5252, 0.0659, 0.85], ["O", 0.705, 0.0178, 0.7231], ["O", 0.521, 0.4275, 0.7427], ["Al", 0.9813, 0.7299, 0.5622], ["Si", 0.1512, 0.0713, 0.4882], ["O", 0.3618, 0.0928, 0.8504], ["Si", 0.951, 0.9269, 0.8036], ["Si", 0.3929, 0.4645, 0.7222], ["O", 0.505, 0.6645, 0.9721], ["Al", 0.9181, 0.4302, 0.571], ["Al", 0.044, 0.8725, 0.8932], ["N", 0.1009, 0.16, 0.62], ["Si", 0.5992, 0.628, 0.9363], ["N", 0.2405, 0.0256, 0.9575], ["Al", 0.2345, 0.7355, 0.7099], ["O", 0.5732, 0.2487, 0.6308], ["Si", 0.707, 0.8777, 0.6989], ["O", 0.9284, 0.5748, 0.8392], ["N", 0.7593, 0.2311, 0.4778], ["N", 0.4879, 0.8429, 0.618], ["Al", 0.1248, 0.1242, 0.9343], ["N", 0.0348, 0.9904, 0.4653], ["O", 0.7181, 0.8705, 0.5753], ["Al", 0.7624, 0.0238, 0.5649], ["Si", 0.0443, 0.083, 0.7292], ["N", 0.248, 0.7292, 0.4709], ["Si", 0.7881, 0.8569, 0.9334], ["O", 0.77, 0.4231, 0.5978], ["Al", 0.0951, 0.2454, 0.5653], ["O", 0.0217, 0.0355, 0.9053], ["Si", 0.4741, 0.7541, 0.7254], ["Al", 0.7182, 0.3287, 0.6405], ["Al", 0.5468, 0.8974, 0.5644], ["O", 0.0591, 0.1443, 0.5209], ["N", 0.8792, 0.3345, 0.8225], ["O", 0.7059, 0.4333, 0.6783], ["N", 0.1168, 0.2621, 0.8114], ["O", 0.2197, 0.4574, 0.9526], ["O", 0.2834, 0.9329, 0.7867], ["O", 0.6646, 0.4273, 0.8484], ["N", 0.9479, 0.8074, 0.6129], ["N", 0.6293, 0.1548, 0.8179], ["O", 0.3986, 0.3646, 0.9911], ["Al", 0.5689, 0.6845, 0.4958], ["O", 0.5067, 0.593, 0.6287], ["Al", 0.4176, 0.2653, 0.6518], ["O", 0.4915, 0.3346, 0.5534], ["O", 0.7048, 0.7048, 0.462], ["O", 0.9273, 0.5484, 0.4724], ["N", 0.0683, 0.8568, 0.8334], ["O", 0.0887, 0.7939, 0.6873], ["N", 0.1067, 0.8008, 0.9438], ["Al", 0.333, 0.0326, 0.7216], ["N", 0.8574, 0.8813, 0.4374], ["O", 0.1578, 0.498, 0.8031], ["O", 0.6917, 0.7457, 0.9318], ["Al", 0.8973, 0.1818, 0.5088], ["N", 0.9206, 0.0728, 0.8236], ["O", 0.4622, 0.0598, 0.7559], ["O", 0.7363, 0.9142, 0.6511], ["N", 0.8306, 0.8186, 0.7989], ["N", 0.5293, 0.897, 0.841], ["O", 0.275, 0.3942, 0.7447], ["O", 0.2393, 0.2715, 0.548], ["N", 0.9712, 0.0257, 0.6843], ["Si", 0.3624, 0.5527, 0.6388], ["N", 0.8754, 0.8627, 0.9785], ["Al", 0.8284, 0.6493, 0.4994], ["O", 0.0771, 0.4364, 0.5799], ["N", 0.4852, 0.8115, 0.5209], ["Si", 0.2238, 0.3637, 0.7905], ["Al", 0.2602, 0.2194, 0.8479], ["Si", 0.1532, 0.3488, 0.9248], ["Al", 0.801, 0.4941, 0.8127], ["Al", 0.8125, 0.16, 0.7125], ["N", 0.5074, 0.6215, 0.8914], ["O", 0.3361, 0.1337, 0.6761], ["Al", 0.7385, 0.3354, 0.9428], ["N", 0.3806, 0.8915, 0.4364], ["O", 0.1679, 0.7339, 0.7636], ["N", 0.235, 0.2213, 0.9034], ["N", 0.3611, 0.8631, 0.7036], ["O", 0.6929, 0.2498, 0.7356], ["Si", 0.9716, 0.8745, 0.7037], ["N", 0.0611, 0.2581, 0.9565], ["Al", 0.5118, 0.1971, 0.5786], ["O", 0.3629, 0.1698, 0.6066], ["N", 0.3769, 0.4258, 0.6709], ["N", 0.7724, 0.537, 0.7599], ["Si", 0.1812, 0.5468, 0.5689], ["Al", 0.4153, 0.7769, 0.8678], ["N", 0.7178, 0.994, 0.9489], ["N", 0.7594, 0.1954, 0.8983], ["N", 0.5485, 0.8054, 0.7666], ["N", 0.5985, 0.0717, 0.5539], ["N", 0.5949, 0.758, 0.6906], ["Al", 0.03, 0.439, 0.8394], ["O", 0.5595, 0.0524, 0.4582], ["O", 0.8854, 0.3654, 0.4251], ["Al", 0.7275, 0.5726, 0.5793], ["N", 0.8206, 0.0262, 0.5129], ["Al", 0.2679, 0.6167, 0.7868], ["O", 0.6776, 0.6123, 0.5302], ["Al", 0.6784, 0.4245, 0.7297], ["Al", 0.7282, 0.264, 0.8444], ["Si", 0.246, 0.0917, 0.6303], ["O", 0.8454, 0.2159, 0.6596], ["Al", 0.3485, 0.868, 0.4921], ["N", 0.3473, 0.851, 0.99], ["Al", 0.8795, 0.0652, 0.8797], ["N", 0.3665, 0.6238, 0.7344], ["N", 0.2366, 0.934, 0.6302], ["Si", 0.9076, 0.9135, 0.4875], ["N", 0.2588, 0.5162, 0.5235], ["N", 0.8698, 0.8572, 0.888], ["Al", 0.6485, 0.8063, 0.812], ["N", 0.9473, 0.1878, 0.7478], ["O", 0.2542, 0.988, 0.5101], ["O", 0.0076, 0.9408, 0.753], ["N", 0.7024, 0.6594, 0.8369]]}, "structure_after_r2scan": {"lattice_angstrom": [[10.88, 0.0, 0.0], [0.0, 10.88, 0.0], [0.0, 0.0, 32.411]], "sites_fractional": [["Si", 0.9781, 0.9703, 0.4136], ["Si", 0.2624, 0.2636, 0.4207], ["Si", 0.9565, 0.4959, 0.423], ["Si", 0.2799, 0.7779, 0.4194], ["Si", 0.4865, 0.9945, 0.417], ["Si", 0.7731, 0.2663, 0.4245], ["Si", 0.4583, 0.4793, 0.4269], ["Si", 0.7574, 0.7761, 0.4159], ["Si", 0.1215, 0.3889, 0.3838], ["Si", 0.3764, 0.1344, 0.3768], ["Si", 0.1279, 0.8681, 0.3764], ["Si", 0.369, 0.6195, 0.3785], ["Si", 0.6178, 0.3744, 0.3864], ["Si", 0.8726, 0.1262, 0.3779], ["Si", 0.6171, 0.8796, 0.3752], ["Si", 0.8661, 0.6316, 0.3761], ["Si", 0.003, 0.2538, 0.3379], ["Si", 0.25, 0.0024, 0.3359], ["Si", 0.0005, 0.7474, 0.3346], ["Si", 0.2452, 0.4992, 0.3361], ["Si", 0.504, 0.2558, 0.3366], ["Si", 0.7505, 0.0008, 0.3351], ["Si", 0.4979, 0.7446, 0.3357], ["Si", 0.7413, 0.4973, 0.3377], ["Si", 0.125, 0.125, 0.2937], ["Si", 0.375, 0.375, 0.2937], ["Si", 0.125, 0.625, 0.2937], ["Si", 0.375, 0.875, 0.2937], ["Si", 0.625, 0.125, 0.2937], ["Si", 0.875, 0.375, 0.2937], ["Si", 0.625, 0.625, 0.2937], ["Si", 0.875, 0.875, 0.2937], ["Si", 0.0, 0.0, 0.2518], ["Si", 0.25, 0.25, 0.2518], ["Si", 0.0, 0.5, 0.2518], ["Si", 0.25, 0.75, 0.2518], ["Si", 0.5, 0.0, 0.2518], ["Si", 0.75, 0.25, 0.2518], ["Si", 0.5, 0.5, 0.2518], ["Si", 0.75, 0.75, 0.2518], ["Si", 0.125, 0.375, 0.2098], ["Si", 0.375, 0.125, 0.2098], ["Si", 0.125, 0.875, 0.2098], ["Si", 0.375, 0.625, 0.2098], ["Si", 0.625, 0.375, 0.2098], ["Si", 0.875, 0.125, 0.2098], ["Si", 0.625, 0.875, 0.2098], ["Si", 0.875, 0.625, 0.2098], ["Si", 0.0, 0.25, 0.1678], ["Si", 0.25, 0.0, 0.1678], ["Si", 0.0, 0.75, 0.1678], ["Si", 0.25, 0.5, 0.1678], ["Si", 0.5, 0.25, 0.1678], ["Si", 0.75, 0.0, 0.1678], ["Si", 0.5, 0.75, 0.1678], ["Si", 0.75, 0.5, 0.1678], ["Si", 0.125, 0.125, 0.1259], ["Si", 0.375, 0.375, 0.1259], ["Si", 0.125, 0.625, 0.1259], ["Si", 0.375, 0.875, 0.1259], ["Si", 0.625, 0.125, 0.1259], ["Si", 0.875, 0.375, 0.1259], ["Si", 0.625, 0.625, 0.1259], ["Si", 0.875, 0.875, 0.1259], ["Si", 0.9963, 0.0032, 0.0835], ["Si", 0.2542, 0.2439, 0.0833], ["Si", 0.0029, 0.5029, 0.082], ["Si", 0.2444, 0.7476, 0.0836], ["Si", 0.5078, 0.9955, 0.085], ["Si", 0.7529, 0.2473, 0.083], ["Si", 0.4984, 0.5008, 0.0854], ["Si", 0.7585, 0.7434, 0.0809], ["Si", 0.125, 0.3687, 0.0425], ["Si", 0.3986, 0.1286, 0.0424], ["Si", 0.1272, 0.8856, 0.0425], ["Si", 0.36, 0.6082, 0.0432], ["Si", 0.6368, 0.3904, 0.0452], ["Si", 0.8762, 0.1229, 0.0373], ["Si", 0.6237, 0.8666, 0.0414], ["Si", 0.897, 0.6328, 0.0327], ["Si", 0.9775, 0.2798, 0.9984], ["Si", 0.2862, 0.9843, 0.0062], ["Si", 0.0149, 0.7879, 0.9885], ["Si", 0.2797, 0.4454, 0.9975], ["Si", 0.5166, 0.2708, 0.0026], ["Si", 0.7723, 0.9652, 0.999], ["Si", 0.4647, 0.7541, 0.0072], ["Si", 0.7701, 0.4886, 0.9966], ["O", 0.1891, 0.0892, 0.7279], ["N", 0.2845, 0.697, 0.6503], ["O", 0.2991, 0.4903, 0.5999], ["Al", 0.6632, 0.1001, 0.4924], ["N", 0.3085, 0.7052, 0.8239], ["O", 0.0793, 0.4067, 0.8882], ["N", 0.1403, 0.6768, 0.5762], ["Al", 0.3457, 0.3584, 0.5131], ["O", 0.872, 0.0651, 0.5981], ["Si", 0.6432, 0.1111, 0.9293], ["O", 0.8924, 0.5823, 0.5567], ["O", 0.1987, 0.1743, 0.4547], ["O", 0.715, 0.6888, 0.6161], ["Si", 0.9572, 0.1148, 0.6346], ["Si", 0.2049, 0.8091, 0.8041], ["Al", 0.6105, 0.13, 0.76], ["N", 0.321, 0.8729, 0.8974], ["N", 0.6866, 0.4932, 0.9475], ["Al", 0.817, 0.6912, 0.753], ["O", 0.9273, 0.2831, 0.5475], ["O", 0.5154, 0.0779, 0.9037], ["Al", 0.3438, 0.0498, 0.9042], ["Si", 0.5743, 0.7237, 0.6362], ["Al", 0.8439, 0.7227, 0.8474], ["Si", 0.3566, 0.8457, 0.643], ["Si", 0.3256, 0.6156, 0.489], ["N", 0.8572, 0.3653, 0.9802], ["Si", 0.6045, 0.5573, 0.856], ["Al", 0.4416, 0.9244, 0.7877], ["O", 0.3314, 0.3379, 0.8229], ["N", 0.9193, 0.7832, 0.5127], ["Si", 0.2545, 0.8554, 0.9439], ["N", 0.6116, 0.2245, 0.9625], ["N", 0.4669, 0.5723, 0.4704], ["Al", 0.1275, 0.7805, 0.6223], ["O", 0.3591, 0.362, 0.4494], ["N", 0.8436, 0.7968, 0.71], ["Si", 0.9678, 0.2086, 0.7985], ["Si", 0.8059, 0.8245, 0.6124], ["Al", 0.5267, 0.0598, 0.8486], ["O", 0.7073, 0.0186, 0.7189], ["O", 0.5264, 0.4315, 0.7428], ["Al", 0.9901, 0.7244, 0.5583], ["Si", 0.1497, 0.0692, 0.487], ["O", 0.3634, 0.0853, 0.8468], ["Si", 0.9543, 0.9206, 0.8019], ["Si", 0.4033, 0.4799, 0.7219], ["O", 0.5188, 0.6729, 0.9693], ["Al", 0.9248, 0.4274, 0.5679], ["Al", 0.0471, 0.8644, 0.8908], ["N", 0.101, 0.1619, 0.6161], ["Si", 0.6046, 0.6201, 0.9343], ["N", 0.2416, 0.0172, 0.9551], ["Al", 0.2405, 0.7411, 0.7071], ["O", 0.5644, 0.2645, 0.6221], ["Si", 0.7126, 0.8763, 0.6961], ["O", 0.9122, 0.5719, 0.8419], ["N", 0.7618, 0.2297, 0.4749], ["N", 0.491, 0.841, 0.6148], ["Al", 0.123, 0.114, 0.9334], ["N", 0.0346, 0.9896, 0.4633], ["O", 0.7207, 0.8696, 0.5729], ["Al", 0.7613, 0.0239, 0.5624], ["Si", 0.0459, 0.081, 0.7268], ["N", 0.2494, 0.7336, 0.4706], ["Si", 0.7892, 0.8504, 0.9315], ["O", 0.7757, 0.4227, 0.595], ["Al", 0.0998, 0.2478, 0.5599], ["O", 0.0239, 0.0277, 0.9023], ["Si", 0.4806, 0.7646, 0.7213], ["Al", 0.715, 0.3295, 0.6361], ["Al", 0.5478, 0.8969, 0.5616], ["O", 0.0558, 0.1322, 0.521], ["N", 0.8815, 0.3298, 0.821], ["O", 0.6995, 0.4289, 0.6753], ["N", 0.1236, 0.2448, 0.8065], ["O", 0.222, 0.4478, 0.9502], ["O", 0.2823, 0.9211, 0.7831], ["O", 0.6651, 0.4231, 0.8449], ["N", 0.9543, 0.8021, 0.6093], ["N", 0.63, 0.148, 0.8154], ["O", 0.4014, 0.3602, 0.9883], ["Al", 0.5748, 0.6849, 0.4938], ["O", 0.5046, 0.5941, 0.6286], ["Al", 0.4119, 0.2758, 0.6462], ["O", 0.4843, 0.3128, 0.5341], ["O", 0.7081, 0.7054, 0.4596], ["O", 0.9289, 0.546, 0.4697], ["N", 0.0722, 0.8497, 0.8304], ["O", 0.0923, 0.7959, 0.6848], ["N", 0.1052, 0.794, 0.9416], ["Al", 0.3367, 0.038, 0.7161], ["N", 0.8583, 0.882, 0.4347], ["O", 0.1366, 0.493, 0.8065], ["O", 0.7075, 0.7282, 0.9246], ["Al", 0.8974, 0.1773, 0.5058], ["N", 0.9228, 0.0667, 0.8213], ["O", 0.4598, 0.0651, 0.7525], ["O", 0.7461, 0.9115, 0.6484], ["N", 0.8324, 0.8131, 0.7972], ["N", 0.5261, 0.8911, 0.8383], ["O", 0.2806, 0.4449, 0.7541], ["O", 0.2352, 0.2681, 0.5343], ["N", 0.9729, 0.0255, 0.6815], ["Si", 0.3597, 0.5564, 0.6389], ["N", 0.8764, 0.8589, 0.9758], ["Al", 0.8322, 0.6487, 0.496], ["O", 0.085, 0.4258, 0.5754], ["N", 0.4856, 0.8084, 0.5184], ["Si", 0.2152, 0.3673, 0.7943], ["Al", 0.2592, 0.209, 0.8455], ["Si", 0.154, 0.3371, 0.9241], ["Al", 0.7963, 0.4897, 0.8104], ["Al", 0.8145, 0.1585, 0.7097], ["N", 0.5086, 0.6156, 0.8898], ["O", 0.3385, 0.1387, 0.6707], ["Al", 0.7364, 0.3264, 0.943], ["N", 0.3807, 0.8918, 0.4333], ["O", 0.168, 0.7216, 0.7597], ["N", 0.2334, 0.2092, 0.901], ["N", 0.3666, 0.8709, 0.6991], ["O", 0.6942, 0.2478, 0.7333], ["Si", 0.9742, 0.874, 0.701], ["N", 0.0636, 0.2484, 0.956], ["Al", 0.5021, 0.2004, 0.5702], ["O", 0.355, 0.1796, 0.6008], ["N", 0.3745, 0.4304, 0.6727], ["N", 0.7814, 0.5308, 0.7566], ["Si", 0.1941, 0.5355, 0.5666], ["Al", 0.4119, 0.7687, 0.865], ["N", 0.7101, 0.9812, 0.9475], ["N", 0.7575, 0.182, 0.8961], ["N", 0.554, 0.8222, 0.7616], ["N", 0.5968, 0.0692, 0.5514], ["N", 0.6005, 0.7609, 0.6868], ["Al", 0.0153, 0.4429, 0.8426], ["O", 0.5573, 0.052, 0.4569], ["O", 0.8862, 0.3647, 0.4215], ["Al", 0.7367, 0.5723, 0.5762], ["N", 0.818, 0.0237, 0.5103], ["Al", 0.2637, 0.6008, 0.7821], ["O", 0.6839, 0.6121, 0.5278], ["Al", 0.6824, 0.4214, 0.7272], ["Al", 0.7297, 0.2555, 0.843], ["Si", 0.2454, 0.0945, 0.6256], ["O", 0.844, 0.2152, 0.6566], ["Al", 0.3514, 0.871, 0.4893], ["N", 0.3514, 0.8462, 0.987], ["Al", 0.8798, 0.0531, 0.8777], ["N", 0.3806, 0.638, 0.7291], ["N", 0.2401, 0.9366, 0.6253], ["Si", 0.9074, 0.9122, 0.4852], ["N", 0.2701, 0.5126, 0.521], ["N", 0.8681, 0.8585, 0.8848], ["Al", 0.6449, 0.8067, 0.8081], ["N", 0.9478, 0.1846, 0.7456], ["O", 0.259, 0.9913, 0.5078], ["O", 0.0107, 0.9381, 0.7506], ["N", 0.6905, 0.6542, 0.8302]]}, "definitions": "The barrier for holes is the channel's valence edge less the insulator's, and that for electrons is the insulator's conduction edge less the channel's. By our own rule, the glass's valence edge passes over one filled level for every 20 anions, which in oxides usually puts it 0.2 to 0.7 eV under the highest, and with nitrogen can put it further. Its conduction edge passes over up to as many empty levels that are spread over fewer than ten atoms.", "run_times": ["r²SCAN and HSE06 on the channel's crystal in our DFT code (8 atoms): 26 s on 16 vCPUs (Intel Xeon).", "melt, quench and vibrations of the glass with PET-MAD, 6 runs (130 atoms): 3,363 to 4,250 s each on 4 vCPUs (AMD EPYC).", "r²SCAN relaxation of the glass in our DFT code, 6 runs (130 atoms): 141 to 482 s each on 16 vCPUs (AMD EPYC, Intel Xeon).", "levels of the glass in our DFT code, once with HSE06 and twice with dielectric-dependent PBE0, 6 runs (130 atoms): 267 to 592 s each on 16 vCPUs (Intel Xeon).", "melt and quench of the insulator on the channel with PET-MAD, 10 runs (247 atoms): 721 to 1,587 s each on 16 vCPUs (AMD EPYC, Intel Xeon).", "r²SCAN relaxation of the stack in our DFT code, 10 runs (247 atoms): 88 to 281 s each on 16 vCPUs (AMD EPYC, Intel Xeon)."]}